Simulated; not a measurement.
{"material": "amorphous SiO₂/largely crystalline HfO₂ with an oxide layer of 50% Lu and 50% Y", "family": "dipole layers between amorphous silica and largely crystalline hafnia", "design": {"dopant": "Lu", "codopant": "Y", "share": 50}, "added_cations_1e14_per_cm2": {"Lu": 3.63, "Y": 3.63}, "method": "Learned potentials made this structure. NEP89 quenched the two films, and PET-MAD relaxed them, and then, with every mass set to 25 u, melted the middle of the stack at 5000 K, held it at 3200 K for 4.5 ps, cooled it to 1400 K in 9 ps and then to 100 K, and relaxed it. r²SCAN at 500 eV (PAW, Γ point, dipole correction) then relaxed it for up to 12 steps, towards 0.12 eV/Å. Atoms tagged 0 stayed where the potentials put them, and those tagged 2 moved as one body. The undoped stacks' and crystalline oxides' values were calculated beforehand in the DFT code, with the same PAW files. A threshold shift is the vacuum step of a blank, which is the same stack with a layer of HfO₂, less this stack's.", "check_against_measurements": "This method missed its check: for six elements, differences between mean shifts were 0.32 V off, where 0.25 was allowed and predicting no change gives 0.44. That supports a large change's direction, and not its size. The other quantities are unchecked. No measured shift was compared for Lu. Measured with Y alone, in other stacks: −0.14 V for 0.1 nm of its oxide, and −0.22 V for 0.7 nm (Zheng et al., IEEE Transactions on Electron Devices, 2022).", "limits": "There is no silicon channel, gate metal or fixed charge, and the layer was put at the interface by hand. The potentials have no explicit long-range electrostatics. PET-MAD's energies favour large dipoles more than r²SCAN's do, so it probably exaggerates differences between layers. The slab's free faces can set its gap. The melt's height is fixed by an assumed volume for each oxide, which the added thickness mostly repeats.", "note": "This is one small glass. Its step scatters from glass to glass by 0.6 to 1.2 V, depending on the layer, so only the mean of many is a prediction. A state's shares are as the DFT code divides it among the atoms, and another division would give other shares.", "zero_of_the_shifts": "The blank only adds HfO₂ to HfO₂, which should shift nothing, yet its vacuum step lies 0.26 ± 0.05 V from that of the stack with no layer, for an unknown cause. So the zero of these shifts is unsure by about that much, and those from the blank were mostly more negative than the measured ones.", "threshold_shift_of_all_cells_V": {"mean": -0.373, "standard_error": 0.077, "cells": 128, "mean_from_the_stack_with_no_layer": -0.108}, "r2SCAN": {"vacuum_step_hafnia_less_silica_eV": -1.698, "slab_gap_eV": 4.055, "highest_filled_state_shares": {"O": 0.95, "Si": 0.0, "Hf": 0.04, "Lu": 0.01, "Y": 0.0}, "lowest_empty_state_shares": {"O": 0.4, "Si": 0.0, "Hf": 0.6, "Lu": 0.01, "Y": 0.0}, "threshold_shift_V": -0.225, "largest_force_left_eV_per_angstrom": 0.056, "dopants": {"Lu": {"effective_coordination_number": 4.64, "oxygen_bond_angstrom": 2.182, "share_of_its_oxygens_on_Si": 0.33, "share_of_its_oxygens_on_Hf": 0.72}, "Y": {"effective_coordination_number": 5.0, "oxygen_bond_angstrom": 2.268, "share_of_its_oxygens_on_Si": 0.5, "share_of_its_oxygens_on_Hf": 0.5}}, "Si_O_Si_bridges": 41, "oxygens_on_one_Si": 14, "O_O_bonds": 0}, "structure_from_the_learned_potentials": {"cell_angstrom": [10.5, 10.5, 29.0], "elements": "O O O O O Si O Si O O O O Si O Si O Si O Si O O O O Si O Si Si Si O Si O O O Si O Si Si O Si Si O O Si O O Si O Si O O O O O O O Si Si O O O O Si O O O O O O Si O O Si O O O O Hf O Hf Hf Hf Hf O O O O O O O Hf O O O O O O Hf O Hf Hf O O O O O O Hf O O O O Hf O Hf O O O Hf O Hf O O O O Hf O O O O O Hf Hf Hf O O Hf Hf O O Hf O Hf Hf Hf Lu O Lu O O O O Lu Y O O O O Lu Y O Y Y O O", "tags": "11101000101010011001111111101001000111111101001000110011101000000100001011211122222121222121112122121111212211212121222222112212221211111211211211111111111111111111", "positions_angstrom": [[6.645, 2.617, 15.579], [2.44, 9.828, 9.918], [7.143, 6.47, 9.497], [7.817, 4.798, 7.983], [0.972, 7.951, 11.252], [1.522, 1.25, 6.232], [5.402, 3.393, 7.726], [4.64, 0.647, 6.363], [8.532, 2.848, 11.106], [2.52, 8.545, 5.412], [4.563, 5.001, 9.689], [1.077, 5.396, 6.713], [5.4, 1.242, 9.387], [9.558, 6.74, 7.944], [8.636, 4.002, 6.826], [2.464, 2.961, 11.849], [1.746, 9.401, 11.371], [3.071, 0.876, 6.118], [10.462, 2.067, 8.585], [2.97, 9.138, 12.511], [2.704, 7.337, 9.545], [9.354, 5.431, 10.258], [3.183, 10.207, 15.222], [2.009, 6.706, 10.854], [0.132, 3.925, 12.306], [6.2, 0.126, 11.792], [3.188, 7.698, 13.358], [1.106, 8.886, 6.129], [9.425, 1.054, 9.318], [4.436, 5.568, 5.731], [0.708, 10.421, 5.669], [0.672, 2.88, 9.814], [4.964, 9.688, 5.729], [10.241, 6.297, 6.524], [1.336, 2.779, 5.626], [8.209, 1.552, 10.286], [5.883, 5.83, 10.298], [6.95, 1.74, 9.315], [0.062, 3.402, 13.876], [8.049, 3.298, 15.307], [6.349, 4.708, 11.414], [1.588, 5.191, 10.542], [2.011, 4.146, 6.259], [0.901, 0.059, 12.074], [1.316, 8.785, 7.756], [4.153, 4.334, 8.211], [2.869, 6.543, 12.252], [5.995, 3.208, 6.202], [0.04, 7.7, 5.746], [4.352, 5.691, 7.352], [6.318, 9.222, 12.556], [7.841, 0.454, 11.513], [7.597, 3.036, 6.096], [9.241, 5.176, 5.857], [5.495, 10.41, 10.352], [1.248, 3.688, 11.078], [5.95, 7.67, 12.53], [9.753, 3.099, 7.568], [5.351, 7.135, 11.137], [5.626, 4.54, 5.337], [3.855, 8.33, 7.651], [4.02, 8.399, 6.021], [4.667, 7.1, 5.285], [5.421, 1.825, 5.597], [1.115, 1.322, 7.777], [4.443, 2.349, 10.003], [2.792, 3.655, 7.612], [5.012, 0.698, 7.947], [2.661, 8.774, 8.673], [3.067, 4.83, 5.217], [0.728, 1.96, 14.097], [8.626, 5.834, 8.912], [4.019, 4.266, 17.561], [8.184, 10.304, 14.873], [2.233, 2.054, 23.782], [0.218, 7.703, 16.932], [4.25, 1.864, 19.365], [8.016, 8.095, 19.051], [7.482, 8.451, 23.355], [2.231, 5.865, 22.26], [0.482, 8.452, 23.358], [0.483, 3.201, 23.357], [7.483, 6.978, 21.967], [9.203, 0.279, 20.073], [0.482, 9.703, 21.773], [8.885, 2.923, 13.879], [0.483, 1.73, 21.967], [5.733, 7.306, 23.781], [0.483, 4.453, 21.774], [1.716, 8.924, 16.05], [9.23, 9.745, 23.728], [5.319, 5.05, 15.18], [5.803, 7.839, 16.466], [2.093, 5.697, 20.129], [9.231, 2.054, 23.781], [9.21, 5.441, 20.185], [3.983, 8.451, 23.358], [7.481, 1.729, 21.967], [3.97, 4.96, 19.408], [5.732, 5.865, 22.259], [2.338, 7.595, 14.706], [0.324, 2.154, 19.012], [5.86, 5.881, 20.139], [7.138, 6.771, 13.165], [2.232, 7.305, 23.783], [1.24, 8.577, 19.536], [5.731, 0.616, 22.257], [9.232, 7.304, 23.782], [5.453, 3.428, 19.661], [5.752, 0.703, 20.173], [3.98, 4.451, 21.776], [9.158, 1.668, 17.966], [7.482, 9.702, 21.771], [0.667, 10.477, 19.515], [3.98, 9.701, 21.774], [2.557, 0.489, 20.041], [2.23, 9.746, 23.731], [2.231, 0.616, 22.258], [0.482, 6.979, 21.968], [9.232, 0.616, 22.256], [5.732, 2.055, 23.782], [5.731, 4.497, 23.733], [9.152, 2.922, 16.435], [10.47, 10.381, 17.612], [7.482, 3.201, 23.358], [3.982, 1.729, 21.968], [4.578, 1.452, 17.45], [3.982, 6.978, 21.971], [7.48, 4.452, 21.774], [2.229, 4.496, 23.734], [7.368, 4.447, 19.631], [9.232, 5.865, 22.258], [6.166, 7.178, 18.373], [8.396, 7.417, 15.84], [7.297, 5.534, 17.919], [9.053, 9.276, 16.26], [6.624, 6.491, 15.15], [9.232, 4.494, 23.731], [4.152, 6.878, 18.695], [4.771, 3.326, 15.967], [5.732, 9.747, 23.73], [0.826, 4.035, 19.667], [7.319, 9.949, 19.556], [3.982, 3.2, 23.358], [4.762, 9.914, 16.71], [8.06, 2.7, 19.147], [8.456, 4.676, 11.932], [0.178, 9.69, 14.988], [4.792, 7.549, 13.711], [0.235, 5.118, 18.109], [8.025, 4.923, 15.17], [3.423, 8.659, 19.626], [4.62, 3.262, 11.923], [5.386, 1.285, 12.559], [2.689, 3.235, 19.627], [5.535, 9.114, 18.827], [3.001, 9.253, 17.612], [9.834, 5.735, 16.238], [10.244, 7.109, 19.105], [3.787, 2.726, 14.377], [9.59, 0.464, 13.448], [2.71, 1.048, 13.575], [0.332, 4.664, 14.776], [7.852, 0.044, 17.667]]}, "structure_after_r2SCAN": {"cell_angstrom": [10.5, 10.5, 29.0], "elements": "O O O O O Si O Si O O O O Si O Si O Si O Si O O O O Si O Si Si Si O Si O O O Si O Si Si O Si Si O O Si O O Si O Si O O O O O O O Si Si O O O O Si O O O O O O Si O O Si O O O O Hf O Hf Hf Hf Hf O O O O O O O Hf O O O O O O Hf O Hf Hf O O O O O O Hf O O O O Hf O Hf O O O Hf O Hf O O O O Hf O O O O O Hf Hf Hf O O Hf Hf O O Hf O Hf Hf Hf Lu O Lu O O O O Lu Y O O O O Lu Y O Y Y O O", "tags": "11101000101010011001111111101001000111111101001000110011101000000100001011211122222121222121112122121111212211212121222222112212221211111211211211111111111111111111", "positions_angstrom": [[6.778, 2.847, 15.405], [2.466, 9.874, 9.862], [7.154, 6.522, 9.438], [7.817, 4.798, 7.983], [0.957, 8.0, 11.185], [1.522, 1.25, 6.232], [5.402, 3.393, 7.726], [4.64, 0.647, 6.363], [8.534, 2.872, 11.144], [2.52, 8.545, 5.412], [4.582, 5.018, 9.682], [1.077, 5.396, 6.713], [5.394, 1.281, 9.368], [9.558, 6.74, 7.944], [8.636, 4.002, 6.826], [2.51, 3.077, 11.743], [1.763, 9.435, 11.297], [3.071, 0.876, 6.118], [10.462, 2.067, 8.585], [2.996, 9.139, 12.398], [2.751, 7.37, 9.551], [9.334, 5.451, 10.271], [3.294, 10.342, 14.98], [1.987, 6.742, 10.811], [0.193, 4.027, 12.214], [6.184, 0.18, 11.763], [3.19, 7.725, 13.273], [1.106, 8.886, 6.129], [9.414, 1.078, 9.332], [4.436, 5.568, 5.731], [0.708, 10.421, 5.669], [0.677, 2.9, 9.782], [4.964, 9.688, 5.729], [10.241, 6.297, 6.524], [1.336, 2.779, 5.626], [8.195, 1.604, 10.281], [5.902, 5.891, 10.244], [6.938, 1.808, 9.314], [0.247, 3.482, 13.772], [8.196, 3.504, 15.151], [6.39, 4.798, 11.377], [1.577, 5.253, 10.393], [2.011, 4.146, 6.259], [0.967, 0.137, 11.973], [1.316, 8.785, 7.756], [4.153, 4.334, 8.211], [2.808, 6.536, 12.222], [5.995, 3.208, 6.202], [0.04, 7.7, 5.746], [4.352, 5.691, 7.352], [6.261, 9.294, 12.551], [7.817, 0.493, 11.485], [7.597, 3.036, 6.096], [9.241, 5.176, 5.857], [5.494, 10.448, 10.322], [1.277, 3.769, 10.981], [5.936, 7.736, 12.447], [9.753, 3.099, 7.568], [5.344, 7.201, 11.054], [5.626, 4.54, 5.337], [3.855, 8.33, 7.651], [4.02, 8.399, 6.021], [4.667, 7.1, 5.285], [5.421, 1.825, 5.597], [1.115, 1.322, 7.777], [4.424, 2.387, 9.964], [2.792, 3.655, 7.612], [5.012, 0.698, 7.947], [2.661, 8.774, 8.673], [3.067, 4.83, 5.217], [0.892, 2.034, 13.956], [8.626, 5.834, 8.912], [3.996, 4.467, 17.309], [8.241, 10.459, 14.7], [2.256, 2.352, 23.5], [0.359, 7.918, 16.765], [4.289, 2.152, 19.09], [8.084, 8.366, 18.766], [7.505, 8.75, 23.073], [2.254, 6.164, 21.978], [0.505, 8.751, 23.076], [0.505, 3.499, 23.076], [7.506, 7.277, 21.685], [9.229, 0.578, 19.808], [0.504, 10.001, 21.491], [9.071, 2.993, 13.808], [0.506, 2.028, 21.686], [5.756, 7.605, 23.5], [0.506, 4.751, 21.493], [1.799, 9.152, 15.874], [9.253, 10.044, 23.447], [5.495, 5.217, 15.05], [5.948, 8.122, 16.23], [2.1, 5.999, 19.848], [9.254, 2.352, 23.499], [9.222, 5.728, 19.897], [4.006, 8.75, 23.077], [7.504, 2.027, 21.685], [3.986, 5.239, 19.118], [5.754, 6.163, 21.978], [2.339, 7.699, 14.627], [0.375, 2.4, 18.775], [5.898, 6.18, 19.866], [7.185, 6.896, 13.038], [2.255, 7.603, 23.502], [1.329, 8.863, 19.315], [5.754, 0.914, 21.975], [9.255, 7.603, 23.501], [5.484, 3.726, 19.388], [5.775, 0.989, 19.892], [4.003, 4.749, 21.494], [9.188, 1.905, 17.784], [7.504, 10.0, 21.49], [0.719, 10.747, 19.284], [4.003, 10.0, 21.492], [2.602, 0.795, 19.772], [2.252, 10.045, 23.45], [2.254, 0.914, 21.976], [0.505, 7.278, 21.686], [9.255, 0.915, 21.974], [5.755, 2.354, 23.5], [5.754, 4.795, 23.452], [9.263, 3.231, 16.33], [10.503, 10.612, 17.404], [7.505, 3.499, 23.076], [4.005, 2.027, 21.687], [4.672, 1.71, 17.187], [4.004, 7.276, 21.689], [7.503, 4.75, 21.492], [2.252, 4.794, 23.453], [7.394, 4.736, 19.338], [9.255, 6.164, 21.977], [6.214, 7.453, 18.133], [8.574, 7.584, 15.634], [7.234, 5.771, 17.566], [9.115, 9.471, 16.095], [6.787, 6.651, 15.043], [9.254, 4.793, 23.449], [4.181, 7.148, 18.4], [4.855, 3.507, 15.773], [5.755, 10.045, 23.449], [0.862, 4.266, 19.421], [7.356, 10.202, 19.3], [4.005, 3.499, 23.077], [4.864, 10.159, 16.453], [8.088, 2.983, 18.922], [8.468, 4.732, 11.988], [0.236, 9.867, 14.835], [4.781, 7.556, 13.608], [0.311, 5.347, 17.862], [8.242, 5.107, 14.827], [3.49, 8.928, 19.395], [4.664, 3.391, 11.85], [5.34, 1.337, 12.504], [2.719, 3.516, 19.396], [5.582, 9.364, 18.615], [3.09, 9.564, 17.402], [10.081, 5.956, 15.964], [10.397, 7.341, 18.881], [3.914, 2.916, 14.16], [9.666, 0.616, 13.287], [2.853, 1.169, 13.342], [0.612, 4.719, 14.666], [7.877, 0.315, 17.434]]}, "run_times": ["melt and quench of 2 cells with the learned potential PET-MAD, 64 runs (164 atoms): 2,047 to 5,212 s each on 4 vCPUs (AMD EPYC, Intel Xeon).", "r²SCAN relaxation, 128 runs (164 atoms): 135 to 1,045 s each on 16 vCPUs (AMD EPYC, Intel Xeon).", "HSE06 single point, 4 runs (164 atoms): 810 to 1,024 s each on 16 vCPUs (Intel Xeon)."]}